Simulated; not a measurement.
{"formula": "Ni2Al", "space_group": "Pnma", "property": "optical response and colour of a metal", "method": {"name": "r²SCAN", "program": "dft", "known_error": "In our tests on 21 metals, its reflectance near 633 nm missed the measured one by 4 percentage points in the median, but by 19 to 28 in copper, TiN and AuAl₂, and in an earlier test by 38 in VN."}, "notes": ["The spectrum is that of independent particles, without local fields or spin–orbit coupling. The free electrons' damping isn't calculated, but taken as 0.1 eV. The transitions between bands are smeared by 0.1 eV, and their lifetimes, which would smooth peaks and dips, are left out.", "A reflectance is a flat surface's at normal incidence, and the colour is that of its mirror reflection in daylight. They and ε are means over polarisations. The film is free-standing and has that mean ε, and the sunlight is AM1.5G. The sphere is far smaller than the wavelength, and a value for a range is a mean over photon energy.", "The lowest plasmon is taken as the first energy at which ε₁ rises through zero with an ε₂ under 2, or under 5 if that zero is sharp. The strongest peak of energy loss can lie far higher. Over 8 eV ε₁ often grazes zero, so the plasmon can be many eV wide, and another zero could have counted. Its energy hasn't been tested against measurement."], "values": {"unscreened_plasma_energy_of_free_electrons_eV": 4.0, "least_unscreened_plasma_energy_over_polarisations_eV": 2.68, "polarisation_of_plasmon_and_onset": "along c", "lowest_plasmon_eV": 18.89, "interband_onset_eV": null, "reflectance_percent": {"450 nm": 49, "550 nm": 57, "633 nm": 61, "650 nm": 62}, "permittivity_at_633_nm": {"ε1": -7.1, "ε2": 16}, "interband_ε2": {"0.5 eV": 51, "0.75 eV": 52, "1 eV": 52, "1.25 eV": 37, "1.5 eV": 25, "2 eV": 16, "3 eV": 8.7, "5 eV": 11}, "plasmonic_quality_−ε1/ε2_at_633_nm": 0.44, "colour_CIELAB": {"L*": 80, "a*": 1, "b*": 7, "C*": 8}, "sunlight_absorbed_by_an_opaque_piece_percent": 38, "daylight_through_a_10_nm_film_percent": 30, "width_of_hyperbolic_range_eV": 0.0, "absorption_of_a_small_sphere_in_water_um2_per_um3": {"400 to 700 nm": 23, "700 to 1350 nm": 4.3}, "mean_interband_ε2_from_800_to_2500_nm": 44}, "structure": {"cell": {"a": 4.934, "b": 3.729, "c": 7.319}, "sites": [["Ni", "4c", 0.0729, 0.25, 0.2361], ["Ni", "4c", 0.1532, 0.25, 0.573], ["Al", "4c", 0.1666, 0.25, 0.9024]], "relaxed_in": "r²SCAN", "starting_structure": "a calculated one from the Alexandria database"}, "ground_state": {"method": "r²SCAN", "program": "dft", "energy_above_hull_meV_per_atom": 16, "magnetic_order": "none"}, "notes_on_the_results": {"notes": ["The free electrons' plasma energy is 4.00 eV (2.7 along a, 3.8 along b and 5.1 along c). The plasmon is given for light polarised along c, where the crystal conducts best. That polarisation's ε₁ first rises through zero at 3.28 eV, but with an ε₂ of 6.4 that is too damped to count as a plasmon. The lowest zero that is sharp, or has little loss, is the plasmon at 18.89 eV.", "Up to 8 eV, the mean ε₂ of the transitions between bands has a local peak of 11 at 5.0 eV. For light polarised along c, the ε₂ of the transitions between bands is already over 1 at 0.3 eV, the lowest energy that is looked at, so no onset is given. A clear window, in which it stays under 1 just above the plasmon, is looked for only where the plasmon lies under 5 eV.", "At 633 nm, depending on the polarisation, it reflects 59% along a, 59% along b and 67% along c, a contrast of 8 points.", "The absorption of a small sphere of it in water has no strong, clear peak between 0.5 and 5 eV. The sphere's plasmon needs ε₁ near −3.5 and a small ε₂.", "From 0.50 eV to 0.97 eV, ε₁ is negative for one polarisation and positive for another, and that is the widest of several such stretches. But to count as hyperbolic it has to be larger in size than ε₂ in both, and no such range is 0.05 eV wide. Within that stretch it comes nearest at 0.68 eV, where ε is 26 + 56i along a, 1.7 + 38i along b and −33 + 64i along c.", "The remaining notes are on the crystal's structure and ground state.", "The crystal lies 16 meV per atom above another structure of this formula, one built by analogy with a form of Pt₂Al, in space group Pmma."]}, "run_times": {"this_property": ["r²SCAN single point with independent-particle optics (12 atoms, 420 k-points, 105-point k-mesh for the optics, 165 bands, k·p interpolation between the k-points): 2.6 min on 4 vCPUs (Intel Xeon)."]}}